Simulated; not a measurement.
{"formula": "NiRuTeO6", "space_group": "P-31c", "property": "lattice thermal conductivity", "of": {"temperature_K": 300}, "method": {"name": "harmonic phonons by finite displacements in r²SCAN+U", "program": "Our DFT code for the forces and phonopy 4.13 for the interpolation, with our own scripts for the force constants and sums", "known_error": "In our tests of r²SCAN, 11 of 136 crystals with a measured structure had an imaginary mode, and in 7 crystals whose lowest mode was at 20i to 73i cm⁻¹, VASP's lay within 9 cm⁻¹ of it."}, "notes": ["The electrons are smeared by 0.15 eV, which weakens any anomaly that comes from the Fermi surface.", "r²SCAN can invent an imaginary mode in a magnetic metal: in our test it gave a stable ferromagnet (hcp Co) a large one, in two programs.", "The k-points can move a metal's low modes far: in our tests a denser mesh raised one by half in one metal, and made a large imaginary one real in another.", "The values leave out spin–orbit coupling.", "The remaining notes are on the crystal's structure and ground state.", "The magnetic orders were compared without spin–orbit coupling, which is strong on Ru, and can change which is lowest.", "r²SCAN+U can choose the wrong magnetic order, or give one to a crystal that really has none."], "caution": "Some of these results are doubtful; see the notes after them.", "structure": {"cell": {"a": 5.115, "c": 8.743}, "sites": [["Ni", "2b", 0, 0, 0], ["Ru", "2c", "1/3", "2/3", 0.25], ["Te", "2d", "2/3", "1/3", 0.25], ["O", "12i", 0.0032, 0.3498, 0.6309]], "relaxed_in": "r²SCAN+U (U = 2.4 eV on Ni)", "starting_structure": "a calculated one from the Alexandria database"}, "values": {"conductivity_W_per_m_K": null}, "ground_state": {"method": "r²SCAN+U", "program": "our DFT code", "energy_above_hull_meV_per_atom": 73, "magnetic_order": "ferrimagnetic"}, "notes_on_the_results": {"notes": ["No conductivity was calculated, since the Boltzmann equation needs every phonon to be real.", "The imaginary modes weren't calculated again with more k-points, although too few can make one where the bands are steep.", "There are imaginary modes at 2 of the 4 wavevectors that were calculated. The lowest calculated mode is 259i cm⁻¹ at M. It has 52% of its kinetic energy on O, 26% on Te and 22% on Ru, and moves the atoms mostly perpendicular to c. O moves furthest. So the crystal, as calculated, would distort at 0 K.", "The remaining notes are on the crystal's structure and ground state.", "The Ru ions lie on a symmetry axis and, by a rough count from the net moment, may have their d level partly filled, and no run started from a Jahn–Teller distortion that alternates from ion to ion. So r²SCAN+U could have missed a gap that needs such a distortion, or an order of the orbitals or charges.", "The crystal comes out as a metal with its U, which suits insulators: a U favours moments, and an order of charges or orbitals that would open a gap can be missed."]}, "run_times": {"this_property": ["Our DFT code, r²SCAN+U single point, 48 runs (spin-polarised): from 22 s (18 atoms, 384 k-points) to 7.9 min (36 atoms, 192 k-points) on 16 vCPUs, summing to 3.3 h.", "phonopy, phonon spectrum and thermal properties from given force constants (18 atoms): 3 s on 4 vCPUs (AMD EPYC).", "phonopy, phonon density of states from given force constants (18 atoms): 2 s on 4 vCPUs (AMD EPYC).", "Together these used 52 vCPU-hours."]}}